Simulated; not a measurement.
{"formula": "SrFeZr2N4", "space_group": "Cmcm", "property": "relaxed structure and formation energy", "method": {"name": "r²SCAN", "program": "dft", "known_error": "On magnetic metals in our tests, it missed measured formation enthalpies by 0.08 eV per atom and volumes by 2% on average. Its competing phases and elements may have used any of our builds. Put on one zero, their energies agreed within 0.13 meV per atom in nine of ten, but about one magnetic run in fifty ended in another state."}, "notes": ["A learned potential took the relaxation's first steps, and DFT finished it. No distortion of lower symmetry was looked for, except any that an order of spins or orbitals brings, so the crystal may be unstable against one.", "The hull is built from a list of measured and predicted phases of these elements, in the same method. Most of those were relaxed by a learned potential and then loosely by DFT, which in a few left the potential's cell as it was.", "In our tests the cohesive energies of 22 transition metals missed by 0.4 eV per atom on average, and a compound carries its elements' errors in proportion.", "The states at the Fermi level are averaged over about 0.1 eV.", "A label such as N1 counts that element's sites, in the structure's order.", "Our list of phases has no other structure of this formula, so none was compared.", "r²SCAN can give a metal moments that are too large, or that the real one lacks, and can choose the wrong order."], "caution": "Some of these results are doubtful; see the notes after them.", "values": {"formation_energy_eV_per_atom": -1.373, "energy_above_hull_meV_per_atom": 0, "cohesive_energy_eV_per_atom": 6.0, "band_gap_eV": 0.0, "states_at_fermi_level_per_eV_per_atom": 0.27, "unenhanced_sommerfeld_coefficient_mJ_per_K2_per_mol_of_atoms": 0.64, "density_g_per_cm3": 6.07, "volume_Å3_per_atom": 13.07, "magnetic_order": "antiferromagnetic", "kind_of_order_is_decided_in_this_method": true, "net_moment_μB_per_formula_unit": 0.0, "dimensions_of_bonding": 3, "is_polar": false, "nearest_neighbours_Å": {"Fe–N": 1.9, "Zr–N": 2.13, "Sr–N": 2.59}, "neighbours": {"Sr": "8 N (2 at 2.59, 4 at 2.77 and 2 at 3.03 Å) and 3 Fe (1 at 3.03 and 2 at 3.08 Å) [1 more N at 3.63 Å]", "Fe": "4 N (2 at 1.90 and 2 at 1.94 Å) and 4 Zr at 2.84 Å [FeN₄ tetrahedron, angles 107 to 116°]", "Zr": "6 N at 2.13 to 2.36 Å, 2 Fe at 2.84 Å and 5 Zr (1 at 3.17 and 4 at 3.30 Å) [ZrN₆ octahedron, uneven bonds, angles 83 to 100°]", "N1": "4 Zr at 2.29 Å and 2 Sr at 3.03 Å", "N2": "2 Fe at 1.94 Å (116° apart), 2 Zr at 2.36 Å and 2 Sr at 2.59 Å", "N3": "1 Fe at 1.90 Å, 3 Zr (1 at 2.13 and 2 at 2.31 Å) and 2 Sr at 2.77 Å"}, "shortest_distances_of_other_pairs_Å": {"Sr–Sr": 3.3, "Fe–Fe": 3.3, "Sr–Zr": 3.75}, "lowest_mixture_of_other_formulas": [{"formula": "SrZr4N6", "space_group": "Cmcm", "share_of_atoms": 0.688, "formation_energy_eV_per_atom": -1.759, "structure_is_from": "Alexandria"}, {"formula": "Sr3Fe3N5", "space_group": "P-1", "share_of_atoms": 0.229, "formation_energy_eV_per_atom": -0.65, "structure_is_from": "the Materials Project"}, {"formula": "Fe8N", "space_group": "I4/mmm", "share_of_atoms": 0.054, "formation_energy_eV_per_atom": -0.06, "structure_is_from": "the Materials Project"}, {"formula": "FeN", "space_group": "F-43m", "share_of_atoms": 0.03, "formation_energy_eV_per_atom": -0.15, "structure_is_from": "the Materials Project"}], "energy_above_that_mixture_meV_per_atom": -7}, "structure": {"cell": {"a": 3.296, "b": 11.263, "c": 11.265}, "sites": [["Sr", "4c", 0, 0.0992, 0.25], ["Fe", "4c", 0, 0.8304, 0.25], ["Zr", "8f", 0, 0.3677, 0.0476], ["N", "4a", 0, 0, 0], ["N", "4c", 0, 0.4213, 0.25], ["N", "8f", 0, 0.2624, 0.609]], "relaxed_in": "r²SCAN", "before_relaxation": {"source": "a calculated one from the Alexandria database", "space_group": "Cmcm", "cell": {"a": 3.287, "b": 11.259, "c": 11.285}, "sites": [["Sr", "4c", 0, 0.1009, 0.25], ["Fe", "4c", 0, 0.8331, 0.25], ["Zr", "8f", 0, 0.3663, 0.0463], ["N", "4a", 0, 0, 0], ["N", "4c", 0, 0.4111, 0.25], ["N", "8f", 0, 0.2615, 0.6125]]}}, "notes_on_the_results": {"notes": ["Through its 8 N, Sr shares faces with 2 Sr, edges with 3 Fe and 10 Zr, and corners with 2 Sr, 2 Fe and 4 Zr. Through its 4 N, Fe shares edges with 3 Sr and 4 Zr, and corners with 2 Sr, 2 Fe (Fe–N–Fe 116°) and 2 Zr. Through its 6 N, Zr shares edges with 5 Sr, 2 Fe and 5 Zr, and corners with 2 Sr, 1 Fe and 3 Zr (Zr–N–Zr 150 to 180°).", "The formation energy is relative to fcc Sr (ferromagnetic in r²SCAN, unlike the real metal; the moments lower that metal by about 8 meV per Sr atom), ferromagnetic bcc Fe, ω-Zr (lower in r²SCAN than its usual form) and N₂ molecules.", "The relaxed crystal is itself among the listed phases, one from Alexandria.", "In its magnetic order, a distortion strains the crystal by up to 0.3% and shifts atoms by up to 0.04 Å, which is averaged out in the structure that is given. Before that averaging, Fe has 4 N (2 at 1.90, 1 at 1.91 and 1 at 1.97 Å).", "It has no gap, as the valence and conduction bands overlap, by at least 0.48 eV.", "Without a U, r²SCAN may turn an insulating nitride with moments into a metal: in our tests HSE06 opened a gap of over 0.3 eV in 12 of 40 such metals."]}, "run_times": {"relaxation_and_ground_state": ["The learned potential PET-OMat, first guess at the structure, which DFT may not use (16 atoms): 7 s on 4 vCPUs (AMD EPYC).", "r²SCAN single point, 2 runs (16 atoms): 15 s (240 k-points, light settings) and 20 s (48 k-points, spin-polarised) on 4 vCPUs (AMD EPYC).", "r²SCAN single point, 21 runs (spin-polarised): from 12 s (16 atoms, 240 k-points, light settings) to 2.5 min (64 atoms, 80 k-points, light settings) on 16 vCPUs (AMD EPYC), summing to 14 min.", "r²SCAN relaxation, 6 runs: from 17 s (16 atoms, 192 k-points, 7 steps) to 98 s (32 atoms, 100 k-points, spin-polarised, 7 steps) on 16 vCPUs (AMD EPYC), summing to 6.3 min.", "r²SCAN single point with band energies, 3 runs (32 atoms, 320 k-points, spin-polarised): from 74 s (bands at 15 k-points) to 2.4 min (bands at 193 k-points) on 16 vCPUs (AMD EPYC), summing to 4.8 min.", "Together these used 6.8 vCPU-hours."]}}